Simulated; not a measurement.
{"formula": "KAl2(PO4)2(OH)·4H2O", "space_group": "Pba2", "property": "lattice thermal conductivity", "of": {"temperature_K": 600}, "method": {"name": "the phonons' Boltzmann equation with three-phonon, four-phonon and isotope scattering, and wave-like tunnelling between branches, on forces from r²SCAN+rVV10", "program": "The DFT code, phono3py 4.13 and FourPhonon 1.3, with our own scripts for the force constants", "known_error": "In our tests near 300 K, some in PBEsol, crystals that were too anharmonic for this method or had imaginary modes came out at 0.3 to 4 times the measured value."}, "notes": ["The crystal is taken as perfectly ordered, and any mixing of its elements on one kind of site, as in a solid solution, would usually lower the conductivity, and greatly if their masses differ widely.", "An element's sites are numbered in the order in which the structure lists them.", "Wavevectors q are in the reciprocal axes of the conventional cell.", "The remaining notes are on the crystal's structure and ground state.", "The gap in r²SCAN+rVV10 is typically 20 to 30% too narrow, by our tests."], "caution": "Some of these results are doubtful; see the notes after them.", "values": {"conductivity_W_per_m_K": null}, "structure": {"cell": {"a": 9.239, "b": 9.784, "c": 5.455}, "sites": [["K", "2a", 0, 0, -0.0121], ["Al", "4c", 0.143, 0.3916, 0.0412], ["H", "2b", 0, 0.5, 0.3631], ["H", "4c", 0.0153, 0.7354, 0.3512], ["H", "4c", 0.1501, 0.2217, 0.3891], ["H", "4c", 0.2091, 0.8759, 0.4342], ["H", "4c", 0.2381, 0.5325, 0.4114], ["P", "4c", 0.1466, 0.6744, 0.7867], ["O", "2b", 0, 0.5, 0.1868], ["O", "4c", 0.0195, 0.3294, 0.8025], ["O", "4c", 0.0753, 0.2425, 0.2644], ["O", "4c", 0.1854, 0.7045, 0.5169], ["O", "4c", 0.2141, 0.5361, 0.8564], ["O", "4c", 0.202, 0.7867, 0.9573], ["O", "4c", 0.2288, 0.9519, 0.3199]], "relaxed_in": "r²SCAN+rVV10", "starting_structure": "a calculated one from the Materials Project"}, "ground_state": {"method": "r²SCAN+rVV10", "program": "dft", "energy_above_hull_meV_per_atom": 0, "magnetic_order": "none"}, "notes_on_the_results": {"notes": ["The conductivity isn't settled, since the calculation gives its phonons a mean width of 65.8% of their frequencies, counting none as over 100%, which is too wide for the method, whose limit is 8%. That width may be the method's error, since the crystal has stiff bonds, with phonons up to 3800 cm⁻¹, and where such bonds swing, as in a molecular ion, this method can overstate four-phonon scattering. Without four-phonon scattering, whose calculated rates are unsure once they are so high, the mean width would be 7.6%. The fitted force constants give no imaginary phonon.", "Much of the heat would pass by tunnelling between modes, which this method overestimates in a crystal of weakly bound layers, chains or molecules. The solution itself came to 1.37 W/(m K), as a mean over directions. That and the figures below may be far off, and count as no values. In our tests, crystals that were too anharmonic mostly came out at 0.4 to 0.9 times their measured conductivities, but CuI at 4 times. The force constants were fitted to the forces in 70 randomly displaced supercells, with Born charges found by perturbation theory with r²SCAN.", "By direction, the solution came to 1.31 W/(m K) along a, 1.42 along b and 1.40 along c. The lowest isn't settled, since much of it is tunnelling between modes, which this method overestimates across weakly bound layers or chains.", "The heat capacity is 3.33 MJ/(m³ K). In displacements as large as classical thermal motion's, the cubic forces are 21% of the harmonic ones. The strongest bonds set that figure, which says little of a loosely held atom. Over all the modes, most of which carry little heat, the phonons' widths are on average 65.8% of their frequencies, and would be 7.6% without four-phonon scattering. Four-phonon collisions make 55% of the scattering of those that carry the heat.", "Half of the heat is carried by phonons below 55 cm⁻¹, and nine tenths below 101, in a spectrum that reaches 3800 and whose widest gap runs from 1645 to 3192. Half is carried by free paths of over 4.5 nm, in modes that hold 0.11% of the heat capacity. Half is carried by phonons that are faster than 3.6 km/s, and half by those that live longer than 1.2 ps. These medians follow whichever modes still carry the heat, so more scattering can raise them.", "By frequency, in steps of 50 cm⁻¹ from zero, the shares of the heat are 20, 70, 3, 1, 0, 0, 0, 0 and 1%, with 4% above 450. By branch, counted from the lowest at each wavevector, the first 6 carry 15, 37, 35, 1, 2 and 0%, and the other 156 together 10%.", "These are the 8 modes with the largest shares of the heat on this mesh of 63 wavevectors, each with its number of equivalent wavevectors, its frequency, speed and lifetime, and their joint share: branch 3 at q = (0, 0, 1/7), ×2, 57 cm⁻¹, 6.0 km/s, 3.8 ps, 25.5%; branch 2 at q = (0, 0, 1/7), ×2, 33 cm⁻¹, 3.6 km/s, 5.6 ps, 13.5%; branch 2 at q = (0, 1/3, 0), ×2, 51 cm⁻¹, 4.0 km/s, 1.8 ps, 8.6%; branch 3 at q = (1/3, 0, 0), ×2, 78 cm⁻¹, 5.4 km/s, 0.85 ps, 8.1%; branch 2 at q = (0, 1/3, 1/7), ×4, 60 cm⁻¹, 3.6 km/s, 0.98 ps, 5.9%; branch 1 at q = (1/3, 0, 0), ×2, 47 cm⁻¹, 3.4 km/s, 1.2 ps, 4.5%; branch 2 at q = (1/3, 0, 0), ×2, 52 cm⁻¹, 3.3 km/s, 1.2 ps, 4.2%; branch 1 at q = (1/3, 0, 1/7), ×4, 58 cm⁻¹, 3.2 km/s, 0.61 ps, 3.1%. The modes nearest Γ also stand for the longer waves that the mesh misses, so their shares, and those of the lowest frequencies, depend on the mesh. The four-phonon rates are sampled at random, so the lifetime and share of a mode that is scattered mostly that way can be far off.", "It would be 31% higher without four-phonon scattering, the same with one isotope of each element, and the same by relaxation times. Tunnelling between modes gives 86% of it, or 1.2 W/(m K), which is left out of the shares of the heat above. Our own correction for the longest sound waves, which phono3py's mesh samples poorly, gives 4% of the conductivity. In grains of 100 nm, whose walls scatter every phonon, it is 1.36 W/(m K), or 99% as much. That includes 1.2 W/(m K) of tunnelling, which was calculated again with the walls' scattering added to the modes' widths. Of the heat in those grains, tunnelling aside, half is carried below 55 cm⁻¹ and nine tenths below 111, and the lowest three branches carry 85%. Tunnelling isn't calculated again for the mean values without four-phonon scattering and with one isotope of each element, but is held at 1.2 W/(m K).", "By the fitted force constants, the lowest optical mode at Γ is 82 cm⁻¹, with 71% of its kinetic energy on O (25% on O6 and 14% on O4) and 19% on P; and the lowest mode of the waves that double the cell, at q = (0, 0, 1/2), is 61 cm⁻¹, with 68% of its kinetic energy on O (17% on O7 and 16% on O4) and 15% on K. A mode can be low because its atoms are heavy, so these shares needn't show which atom is held most loosely.", "At 600 K its phonons are strongly damped. Heat then also shifts their frequencies, which is left out, and can change the value by a third or more. The widths and the four-phonon share may be too high, and the conductivity too low, since the crystal has stiff bonds, with phonons up to 3800 cm⁻¹, and where such bonds swing, as in a molecular ion, this method can overstate four-phonon scattering. Hydrogen's zero-point motion is large, and its effect on the force constants is left out. In our test, r²SCAN gave LiH 1.5 times its measured conductivity, and NaH 3 times a pressed pellet's.", "A separate calculation of its harmonic spectrum, by frozen waves, found no imaginary mode at its own wavevectors."]}, "run_times": {"this_property": ["Drawing of randomly displaced supercells: 11 s on 4 vCPUs (Intel Xeon).", "r²SCAN+rVV10 single point, 74 runs: from 10 s (162 atoms, 4 k-points) to 45 s (270 atoms, 4 k-points) on 16 vCPUs, summing to 28 min.", "r²SCAN DFPT permittivity and Born charges with their ground state (54 atoms, 24 k-points, further k-points of its own for the field's response): 24 s on 16 vCPUs (AMD EPYC).", "phono3py and FourPhonon, phonon Boltzmann transport with three-phonon scattering and randomly sampled four-phonon processes, after a fit of force constants to given forces (54 atoms, 63 three-phonon q-points): 31 min on 16 vCPUs (AMD EPYC).", "Together these used 16 vCPU-hours."]}}